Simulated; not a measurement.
{"formula": "SrCaZn2Ge2", "space_group": "P-3m1", "property": "orbital make-up of the electronic states", "method": {"name": "r²SCAN, with Löwdin's projections of the states", "program": "our DFT code", "known_error": "In our tests on 61 crystals, our DFT code and VASP agreed within 0.05 eV on a centre and 1 point on a share nine times in ten, but another choice of orbitals often changes a share by 10 to 60% of itself, and typically moves a centre by 0.1 eV, or by 0.3 for an early metal's d and 0.7 for a metal's p."}, "notes": ["Our DFT code projects the states on free atoms' orbitals, made orthogonal by Löwdin's method, and our own script averages over energy, so counts and shares are approximate.", "A shell's centre is the mean energy of the middle 80% of its filled states, over all its element's atoms, and its marks are the means around their 10% and 90% points. Its count includes its share of the bonds, so a formally empty shell has one too.", "In our tests against measurement (in arXiv:1505.05245 and arXiv:2007.11150), r²SCAN put the d states of Zn and Cd 1.6 to 3.2 eV too high.", "Energies are from the Fermi level, and states are counted down to −17 eV. A shell may have gaps between its marks, so its centre is a mean and needn't be a level. Weight in a distant band can pull a mark far out, and the centre too.", "Densities of states are of both spins, and are converged to about 5%, except beside narrow peaks and in dips. Those at the Fermi level are averaged over about 0.1 eV, so beside a steep edge they take in its tail.", "The rest of the states lies in shells that aren't named, such as most elements' outer s, or in no orbital, as between the atoms. Most metals' empty p shells aren't projected on, so their neighbours' counts and shares take in part of that weight.", "The empty d shells of Sr and Ca are projected on for the shares, and not for the counts.", "The d shells of Sr and Ca are wide enough to take in part of the neighbours' states, so their weight at the Fermi level can be too high."], "structure": {"cell": {"a": 4.299, "c": 8.615}, "sites": [["Sr", "1a", 0, 0, 0], ["Ca", "1b", 0, 0, 0.5], ["Zn", "2d", "1/3", "2/3", 0.2672], ["Ge", "2d", "1/3", "2/3", 0.7391]], "relaxed_in": "r²SCAN", "starting_structure": "a calculated one from the Open Quantum Materials Database"}, "values": {"filled_shells": {"Zn 3d": {"electrons_per_atom": 10.0, "centre_eV": -7.89, "lower_mark_eV": -8.1, "upper_mark_eV": -7.6}, "Ge 4s": {"electrons_per_atom": 1.7, "centre_eV": -8.77, "lower_mark_eV": -9.9, "upper_mark_eV": -4.6}, "Ge 4p": {"electrons_per_atom": 4.3, "centre_eV": -2.41, "lower_mark_eV": -5.3, "upper_mark_eV": -1.0}}, "states_at_the_fermi_level_per_eV_per_atom": 0.11, "mean_states_per_eV_per_atom_in_ranges_from_the_fermi_level": {"−1.5 to 0 eV": 0.33, "−0.3 to 0 eV": 0.045, "0 to 0.3 eV": 0.35, "0 to 1.5 eV": 0.39}, "shares_at_the_fermi_level_percent": {"Sr 4d": 37, "Ca 3d": 19, "Ge 4p": 17, "Zn 3d": 1, "the rest": 25}, "states_at_the_fermi_level_per_eV_per_atom_of_its_element": {"Sr 4d": 0.24, "Ca 3d": 0.13, "Zn 3d": 0.002, "Ge 4s": 0.001, "Ge 4p": 0.056}}, "ground_state": {"method": "r²SCAN", "program": "our DFT code", "energy_above_hull_meV_per_atom": 0, "magnetic_order": "none"}, "notes_on_the_results": {"notes": ["Within 1.5 eV of the Fermi level the density of states, per eV and atom and averaged over about 0.1 eV, is highest (0.89) at −1.15 eV. It stays above half of that from −2.23 to −0.93 eV, which reaches beyond those 1.5 eV. Within 1.5 eV of the Fermi level it is lowest (0.040) at −0.15 eV."]}, "run_times": {"this_property": ["Our DFT code, r²SCAN single point with density of states, 2 runs (6 atoms, 400 k-points, 2,592-point k-mesh for the density of states): 10 to 11 s each on 16 vCPUs (AMD EPYC).", "Of these, the runs added for the analysis of the shells (methods run: r²SCAN) used 2.9 vCPU-minutes.", "Of these, the runs added for the analysis of the Fermi level (methods run: r²SCAN) used 2.7 vCPU-minutes.", "A calculation may also rest on runs that weren't added for it."]}}